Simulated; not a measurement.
{"formula": "Li2AgNiCl6", "space_group": "P1", "property": "relaxed structure and formation energy", "method": {"name": "r²SCAN+U (U = 2.4 eV on Ni)", "program": "dft", "known_error": "On oxides and halides with a U in our tests, it missed measured formation enthalpies by 0.03 eV per atom and volumes by 1% on average. Its competing phases and elements may have used any of our builds. Put on one zero, their energies agreed within 0.13 meV per atom in nine of ten, but about one magnetic run in fifty ended in another state."}, "notes": ["A learned potential took the relaxation's first steps, and DFT finished it. No distortion of lower symmetry was looked for, except any that an order of spins or orbitals brings, so the crystal may be unstable against one.", "The hull is built from a list of measured and predicted phases of these elements, in the same method. Most of those were relaxed by a learned potential and then loosely by DFT, which in a few left the potential's cell as it was.", "The energies of the metals with a U, and of O₂, F₂ and Cl₂, each have a shift that is fitted to measured formation enthalpies.", "A label such as Li1 counts that element's sites, in the structure's order.", "The formation energy is relative to bcc Li, fcc Ag, Ni's fitted energy and Cl₂'s fitted energy.", "Our list of phases has no other structure of this formula, so none was compared.", "Its gap is called direct or indirect in the zone of the magnetic cell, which is twice as large as the crystal's primitive cell and folds its bands.", "r²SCAN+U can choose the wrong magnetic order, or give one to a crystal that really has none."], "caution": "Some of these results are doubtful; see the notes after them.", "structure": {"cell": {"a": 6.178, "b": 6.311, "c": 6.681, "alpha": 63.44, "beta": 89.29, "gamma": 62.49}, "sites": [["Li", "1a", 0, 0, 0], ["Li", "1a", 0.4873, 0.0395, 0.4727], ["Ag", "1a", 0.2863, 0.4277, 0.9096], ["Ni", "1a", 0.7955, 0.417, 0.4234], ["Cl", "1a", 0.0572, 0.2471, 0.1905], ["Cl", "1a", 0.1844, 0.2484, 0.6837], ["Cl", "1a", 0.4068, 0.5457, 0.1857], ["Cl", "1a", 0.5593, 0.5635, 0.6748], ["Cl", "1a", 0.7217, 0.8665, 0.2123], ["Cl", "1a", 0.8609, 0.972, 0.6645]], "relaxed_in": "r²SCAN+U (U = 2.4 eV on Ni)", "before_relaxation": {"source": "a calculated one from the Alexandria database", "space_group": "R3", "cell": {"a": 6.337, "c": 17.365}, "sites": [["Li", "3a", 0, 0, 0], ["Li", "3a", 0, 0, 0.4898], ["Ag", "3a", 0, 0, 0.1871], ["Ni", "3a", 0, 0, 0.6805], ["Cl", "9b", 0.0006, 0.7057, 0.5994], ["Cl", "9b", 0.0141, 0.3688, 0.4227]]}}, "values": {"formation_energy_eV_per_atom": -1.245, "energy_above_hull_meV_per_atom": 45, "band_gap_eV": 0.48, "gap_is_direct": false, "least_direct_gap_eV": 0.58, "density_g_per_cm3": 3.26, "volume_Å3_per_atom": 20.04, "magnetic_order": "antiferromagnetic", "kind_of_order_is_decided_in_this_method": false, "net_moment_μB_per_formula_unit": 0.0, "dimensions_of_bonding": 3, "is_polar": true, "nearest_neighbours_Å": {"Ni–Cl": 2.34, "Li–Cl": 2.41, "Ag–Cl": 2.47}, "neighbours": {"Li1": "6 Cl (5 at 2.43 to 2.62 and 1 at 3.01 Å) [LiCl₆ octahedron, uneven bonds, angles 74 to 102°]", "Li2": "6 Cl at 2.41 to 2.68 Å [LiCl₆ octahedron, uneven bonds, angles 81 to 101°]", "Ag": "6 Cl (4 at 2.47 to 2.52 and 2 at 2.85 to 2.97 Å) [AgCl₆ octahedron, uneven bonds, angles 83 to 97°]", "Ni": "6 Cl at 2.34 to 2.47 Å [NiCl₆ octahedron, angles 85 to 96°]", "Cl1, Cl2 and Cl3": "1 Ni at 2.45 to 2.47 Å, 1 Ag at 2.48 to 2.52 Å and 2 Li at 2.51 to 2.68 Å", "Cl4": "1 Ni at 2.43 Å, 1 Ag at 2.47 Å and 2 Li at 2.49 and 3.01 Å", "Cl5 and Cl6": "1 Ni at 2.34 to 2.36 Å, 2 Li at 2.41 to 2.55 Å and 1 Ag at 2.85 to 2.97 Å"}, "shortest_distances_of_other_pairs_Å": {"Li–Ag": 3.28, "Li–Ni": 3.37}, "lowest_mixture_of_other_formulas": [{"formula": "Li6NiCl8", "space_group": "Fm-3m", "share_of_atoms": 0.5, "formation_energy_eV_per_atom": -1.857, "structure_is_from": "the Materials Project"}, {"formula": "AgCl2", "space_group": "C2/m", "share_of_atoms": 0.3, "formation_energy_eV_per_atom": -0.508, "structure_is_by_analogy": true}, {"formula": "NiCl2", "space_group": "R-3m", "share_of_atoms": 0.2, "formation_energy_eV_per_atom": -1.044, "structure_is_from": "the Materials Project"}], "energy_above_that_mixture_meV_per_atom": 45}, "notes_on_the_results": {"notes": ["The lowest orders lie so close that the rougher and the final runs rank them differently, so the kind of order isn't decided.", "The crystal's relaxation began in space group R3 with 10 atoms in the primitive cell, and didn't keep that symmetry.", "Through its 6 Cl, Li1 shares a face with 1 Ni, edges with 3 Ag, and corners with 6 Li (Li–Cl–Li 122 to 139°) and 3 Ni. Through its 6 Cl, Li2 shares a face with 1 Ag, edges with 3 Ni, and corners with 6 Li (Li–Cl–Li 122 to 139°) and 3 Ag. Through its 6 Cl, Ag shares a face with 1 Li, edges with 3 Li, and corners with 3 Li and 6 Ni. Through its 6 Cl, Ni shares a face with 1 Li, edges with 3 Li, and corners with 3 Li and 6 Ag.", "Against the structure on which the magnetic orders were first compared, the lowest one's relaxation strains the crystal by up to 5.9% and shifts atoms by up to 0.15 Å.", "Occupations of the d shells' natural orbitals, out of 1 for each spin, with U = 2.4 eV on Ni: Ni, majority 1.00 × 3, 0.99 × 2 and minority 1.00 × 3, 0.20, 0.16.", "The electrons with a U may settle in several states, and this is the lowest that a search found in this cell.", "The crystal has moments on Ag, which has no U, and in our tests on such compounds the gap in r²SCAN+U was typically a third of HSE06's."]}, "run_times": {"relaxation_and_ground_state": ["The learned potential PET-OMat, first guess at the structure, which DFT may not use (10 atoms): 12 s on 4 vCPUs (AMD EPYC).", "r²SCAN+U single point, 15 runs (10 atoms): from 11 s (4×4×4 k-mesh, spin-polarised, light settings) to 48 s (48 k-points, spin-polarised) on 4 vCPUs (Intel Xeon), summing to 6.5 min.", "r²SCAN+U single point, 26 runs (spin-polarised): from 9 s (20 atoms, 50 k-points, light settings) to 3.0 min (20 atoms, 224 k-points) on 16 vCPUs (Intel Xeon), summing to 17 min.", "r²SCAN+U search for the lowest filling of the orbitals, 3 runs (spin-polarised, light settings): from 12 s (10 atoms, 16 k-points) to 74 s (20 atoms, 8 k-points) on 4 vCPUs (Intel Xeon), summing to 1.9 min.", "r²SCAN+U relaxation, 4 runs (spin-polarised): from 25 s (10 atoms, 6×6×6 k-mesh, 5 steps) to 2.8 min (20 atoms, 96 k-points, 11 steps) on 16 vCPUs (Intel Xeon), summing to 6.2 min.", "r²SCAN+U single point (10 atoms, 4×4×4 k-mesh, spin-polarised, light settings): 69 s on 4 vCPUs (Intel Xeon).", "r²SCAN+U single point with band energies, 2 runs (20 atoms, 224 k-points, spin-polarised): 62 s (bands at 29 k-points) and 2.6 min (bands at 149 k-points) on 16 vCPUs (Intel Xeon).", "Together these used 7.8 vCPU-hours."]}}